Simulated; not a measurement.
{"formula": "La2GeSb", "space_group": "Cmcm", "property": "electric field gradients and quadrupole couplings", "method": {"name": "r²SCAN+rVV10", "program": "dft", "known_error": "In our tests on 74 crystals, 83 quadrupole couplings of various elements lay typically 10% from the measured ones, and within 25% four times in five, though small ones can be far off."}, "notes": ["The gradients are for atoms at rest. Vzz is the tensor's principal value of largest size. A coupling is the size of eQVzz/h, for the isotope's tabulated quadrupole moment Q (Stone, IAEA, INDC(NDS)-0833, 2021). A site's number counts its element's sites in the structure's order.", "Spin–orbit coupling is left out, which can move the gradients at and beside Sb. In our tests it moved some heavy elements' by next to nothing, and Bi's in Bi₂Se₃ by over half."], "caution": "Some of these results are doubtful; see the notes after them.", "structure": {"cell": {"a": 4.654, "b": 24.632, "c": 4.347}, "sites": [["La", "4c", 0, 0.0608, 0.25], ["La", "4c", 0, 0.3183, 0.25], ["Ge", "4c", 0, 0.4623, 0.25], ["Sb", "4c", 0, 0.1876, 0.25]], "relaxed_in": "r²SCAN+rVV10", "starting_structure": "a calculated one from the Alexandria database"}, "values": {"sites": {"La1": {"Vzz_1e21_V_per_m2": -2.6, "asymmetry": 0.48, "isotope": "139La", "quadrupole_coupling_size_MHz": 13.0, "highest_NQR_line_MHz": 2.71}, "La2": {"Vzz_1e21_V_per_m2": 8.67, "asymmetry": 0.06, "isotope": "139La", "quadrupole_coupling_size_MHz": 43.2, "highest_NQR_line_MHz": 9.25}, "Ge": {"Vzz_1e21_V_per_m2": -13.7, "asymmetry": 0.25, "isotope": "73Ge", "quadrupole_coupling_size_MHz": 65.0, "highest_NQR_line_MHz": 10.8}, "Sb": {"Vzz_1e21_V_per_m2": 0.45, "asymmetry": 0.13, "Vzz_axis": "along c", "isotope": "121Sb", "quadrupole_coupling_size_MHz": 5.9, "highest_NQR_line_MHz": 1.76}}}, "ground_state": {"method": "r²SCAN+rVV10", "program": "dft", "energy_above_hull_meV_per_atom": 73, "magnetic_order": "none"}, "notes_on_the_results": {"notes": ["By Löwdin's projections, Sb's p orbital along the axis of Vzz holds 1.28 electrons, and the two across it 1.27 each on average. These counts move charge from anions to cations, so they compare only between sites with like neighbours, and to about 0.03 electron. In our tests an imbalance of under 0.2 electron followed the gradient poorly.", "At La1, La2 and Ge, a coarser mesh of k-points may change the gradient by up to a quarter, or by 0.04 × 10²¹ V/m² where it is small."]}, "run_times": {"this_property": ["r²SCAN+rVV10 single point with electric field gradients, 2 runs (8 atoms): 14 s (800 k-points) and 25 s (1,728 k-points) on 16 vCPUs (AMD EPYC).", "r²SCAN+rVV10 single point (8 atoms, 336 k-points): 31 s on 4 vCPUs (AMD EPYC).", "Together these used 12 vCPU-minutes."]}}